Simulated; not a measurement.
{"formula": "AgAlS2", "space_group": "P3m1", "property": "large polarons", "method": {"name": "r²SCAN, by Fröhlich's model and Feynman's solution of it, from the band masses, the Born charges and the vibrations at Γ", "program": "dft", "known_error": "In our tests on six simple semiconductors and halides, the electrons' coupling lay within 20% of the value that follows from measurements in five (listed by Devreese, arXiv:cond-mat/0004497) and was half of it in CuCl (whose measured phonon we took from memory), and holes, edges of d or f bands and compounds of Pb, Bi or Po weren't tested."}, "notes": ["Masses are in electron masses, at the polar phonons' energy from each band edge, and α is the Fröhlich coupling. The model leaves out short-range forces, which can trap a carrier whatever its α.", "Here k is in the reciprocal vectors of the cell that is given.", "The remaining notes are on the crystal's structure and ground state.", "The measured crystal that matches it was made under high pressure, and may be only metastable at normal pressure.", "A real form can lie above another if it is made at high pressure or temperature. DFT can also misrank two forms, as r²SCAN puts rutile above anatase, and hcp Co above bcc.", "r²SCAN puts Cu's and Ag's filled d levels too high, so such a compound's gap is typically 0.6 to 1.1 eV too narrow, and can close."], "structure": {"cell": {"a": 3.518, "c": 6.852}, "sites": [["Ag", "1a", 0, 0, 0], ["Al", "1b", "1/3", "2/3", 0.4651], ["S", "1a", 0, 0, 0.6461], ["S", "1c", "2/3", "1/3", 0.2613]], "relaxed_in": "r²SCAN", "starting_structure": "a measured one from the Crystallography Open Database"}, "values": {"electron_frohlich_coupling": null, "electron_polaron_binding_meV": null, "electron_polaron_mass_m_e": null, "hole_frohlich_coupling": null, "hole_polaron_binding_meV": null, "hole_polaron_mass_m_e": null, "mean_longitudinal_polar_phonon_meV": null}, "ground_state": {"method": "r²SCAN", "program": "dft", "energy_above_hull_meV_per_atom": 74, "magnetic_order": "none"}, "notes_on_the_results": {"notes": ["A polar vibration is so soft that the coupling depends on small errors in the forces. The lowest polar one lies at 34 cm⁻¹, and its kinetic energy is 46% Ag, 41% S and 14% Al.", "ε∞ is 6.81 and ε₀ is 25.1, and 1/ε∞ − 1/ε₀, as a mean over directions, is 0.103. The longitudinal polar modes that screen most lie between 6 and 58 meV. One mean stands for them only roughly. Of all this, only ε∞ counts as a value.", "Electrons, at Γ: the conductivity mass is 0.22, and α uses ⟨√m⟩² = 0.23. Summed over the polar modes, α is 1.41, and with a mean phonon of 22 meV the length √(ħ/2mω) is 27.1 Å. The polaron is bound by 32.0 meV, and its mass is 0.29. Another valley, 0.10 eV further from the gap, is left out. None of these numbers for the electrons counts as a value, since they rest on that soft vibration.", "Holes, at a point near k = (0, 0.14, 0.06): the conductivity mass is 0.74, and α uses ⟨√m⟩² = 0.89. Summed over the polar modes, α is 2.69, and with a mean phonon of 22 meV the length √(ħ/2mω) is 13.9 Å. The polaron is bound by 61.7 meV, and its mass is 1.6. With the band's anisotropy, the coupling is taken to add to the polaron's mass as α = 3.43 would in a round band. By direction and band, the masses run from about 0.35 to 2.4 or more, so one mass stands for them only roughly. Another valley, 0.09 eV further from the gap, is left out. None of these numbers for the holes counts as a value, since they rest on that soft vibration.", "The remaining notes are on the crystal's structure and ground state.", "The crystal lies 74 meV per atom above another structure of this formula, a measured one (COD 1509153) in space group I-42d."]}, "run_times": {"this_property": ["r²SCAN DFPT Γ-point phonons, permittivity and Born charges with their ground state (4 atoms, 243 k-points, 400-point k-mesh for the field's response in a reduced basis): 80 s on 4 vCPUs (AMD EPYC).", "r²SCAN DFPT Γ-point phonons with their ground state (4 atoms, 972 k-points): 29 s on 16 vCPUs (AMD EPYC).", "r²SCAN single point with band energies, 9 runs (4 atoms, 196 k-points): from 2 s (bands at 15 k-points) to 5 s (bands at 197 k-points) on 4 vCPUs (AMD EPYC), summing to 24 s.", "Together these used 15 vCPU-minutes."]}}